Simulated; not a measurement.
{"formula": "Ba2CaSeO6", "space_group": "Fm-3m", "property": "elastic stiffness", "method": {"name": "r²SCAN, from the stresses under strains of about 1% with the atoms relaxed, at 0 K", "program": "dft", "known_error": "In our tests of r²SCAN on semiconductors and insulators without moments, the bulk modulus was typically 6% from the measured one (167 crystals), and the shear modulus 4%, mostly too high (57)."}, "notes": ["The constants are the independent ones, in Voigt's notation.", "The first three moduli are a polycrystal's, as Hill's means of Reuss's and Voigt's bounds, and they give the sound speeds and the Debye temperature. The hydrostatic bulk modulus is a single crystal's, in the limit of zero pressure. The minimum conductivity is Cahill's estimate of what vibrations alone would carry in the same solid fully disordered, at high temperature, and isn't the crystal's.", "An elastically stable crystal can still have unstable vibrations.", "The remaining notes are on the crystal's structure and ground state.", "The gap in r²SCAN is typically 20 to 30% too narrow, by our tests."], "values": {"bulk_modulus_GPa": 123, "shear_modulus_GPa": 75.1, "young_modulus_GPa": 187, "poisson_ratio": 0.25, "elastically_stable": true, "elastic_constants_GPa": {"C11": 229, "C12": 70.7, "C44": 72.5}, "density_g_per_cm3": 5.89, "hydrostatic_bulk_modulus_GPa": 123, "bulk_modulus_bounds_GPa": [123, 123], "shear_modulus_bounds_GPa": [75.1, 75.1], "universal_anisotropy_index": 0.0, "bulk_over_shear_modulus": 1.64, "young_moduli_along_x_y_z_GPa": [195, 195, 195], "linear_compressibilities_along_x_y_z_per_TPa": [2.7, 2.7, 2.7], "longitudinal_sound_speed_km_per_s": 6.16, "transverse_sound_speed_km_per_s": 3.57, "mean_sound_speed_km_per_s": 3.96, "debye_temperature_K": 492, "minimum_lattice_thermal_conductivity_W_per_m_K": 1.3}, "structure": {"cell": {"a": 8.203}, "sites": [["Ba", "8c", 0.25, 0.25, 0.25], ["Ca", "4a", 0, 0, 0], ["Se", "4b", 0.5, 0.5, 0.5], ["O", "24e", 0.2785, 0, 0]], "relaxed_in": "r²SCAN", "starting_structure": "a calculated one from the Materials Project"}, "ground_state": {"method": "r²SCAN", "program": "dft", "energy_above_hull_meV_per_atom": 0, "magnetic_order": "none"}, "run_times": {"this_property": ["r²SCAN relaxation in a fixed cell for the elastic constants, 2 runs (10 atoms, 5×5×5 k-mesh): 19 s (4 steps) and 22 s (5 steps) on 4 vCPUs (AMD EPYC)."]}}